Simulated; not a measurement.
{"title": "The binding of B–P pairs in Cu", "host": {"structure": "face-centred cubic", "space_group": "Fm-3m (225)", "sites_in_the_supercell": 108, "its_shortest_side_Å": 10.7}, "method": "Plane-wave PAW DFT in VASP 6.6.1, at 0 K and with no zero-point energy, in one periodic supercell of the ideal crystal. The learned potential PET-MAD proposed starts, and r²SCAN relaxed them. PBEsol and RPBE are single points on those structures, scaled to each one's own volume, and might themselves prefer others. All three share r²SCAN's corrections for a denser k-mesh and for elastic images. Relaxations were at a fixed lattice, at 420 eV on a 2×2×2 shifted mesh. The pairs' began shaken, and any symmetry that they nearly ended with was then made exact. The guests' values are from final single points at 500 eV, on a 4×4×4 shifted mesh, with Gaussian smearing of 0.2 eV extrapolated to none. The denser mesh is 6×6×6 shifted, with r²SCAN's density held, so VASP warns of its stress and forces, which aren't used. The potential relaxed 33 placings of the pair, and r²SCAN 4 of those: the nearest few, and the potential's lowest. So a lower form, or a bound one further apart, can have been missed. Sites are compared without the correction for images, with a replaced atom going to the bulk. No run with a guest had spin.", "definitions": "A binding energy is the total energy of the two lone guests' cells, less that of the pair's cell and the perfect one, so it's positive where they attract. It's corrected for each cell's elastic energy with its periodic images, by point dipoles in an anisotropic continuum, from r²SCAN's stresses and stiffness in all three methods. Each guest is on the site that r²SCAN found lowest for it alone, of those listed as tried, and may shift in a pair. Only the lowest place of each sort is given, and another, such as a second kind of void, can lie within 0.03 eV. The host lacks only the atoms that the guests replace. No further vacancy, antisite or third guest takes part, and nothing precipitates, though any of those may lie far lower. Spins are collinear, with no spin–orbit coupling. A relaxation volume is that by which the free crystal would swell, and a moment is that in the atom's own sphere. A guest's neighbours are the host's atoms up to 0.35 Å beyond its nearest. A lone guest's offset of under 0.1 Å from its site may only be left from a shaken start.", "lab_check": "Pairs of a substitutional and an interstitial guest missed our mark against measurements. For O with Ti, V and Ta in Nb, r²SCAN binds too weakly by 0.19, 0.14 and 0.24 eV (27, 25 and 80%), so its mean error is 37% of their mean binding, where the mark was 30%. The signs and the order are right. Those measurements (Lauf and Altstetter, Acta Metall. 27, 1979) rest on a model of trapping in alloys of a few per cent. No other host, and no interstitial but O, was checked.", "known_errors": "The cell's size is probably the largest error. Going from 108 to 256 atoms moved r²SCAN's binding energy of the closest pair by 0.004 eV (2%) for Al–Al in Cu and 0.005 (10%) for Cu–Cu in Al, but by 0.08 (48%) for Ti–O in Al, whose greatest fell by 0.06 (60%). So one of under about 0.1 eV may be the cell's, even where the methods agree. Relaxing at the coarser settings can leave 0.02 eV, which is 20% of a weak binding of 0.1 eV. In five cases, denser meshes moved r²SCAN's by up to 0.024 eV (at most 14% of a case's largest), and the other two methods', with the shared correction, by up to 0.04 (at most 42%). In two, a higher cutoff with harder datasets moved them by up to 0.008 eV (5%). Those tests moved a lone guest's relaxation volume by up to 1.3 Å³ (20%). A harder search with the same potential, from another seed, found no lower pair in 6 of 6 cases. All these tests were in Al or Cu, but for one of the self-consistent mesh in Mo. Halving the smearing moves a binding energy by 0.005 eV on average (5% of a weak one), and by up to 0.025. No second code has repeated these values.", "host's_volume_per_atom_Å³": {"r²SCAN": 11.39, "PBEsol": 11.31, "RPBE": 12.41}, "lone_guests_in_r²SCAN": {"B": {"site": "between the sites", "other_sites_tried_eV_above_it": {"in place of Cu": 0.07}, "neighbours_Å": "6 Cu at 1.94", "Bader_charge": -0.25, "relaxation_volume_Å³": 10.2, "principal_elastic_dipoles_eV": [10.4, 10.4, 10.4]}, "P": {"site": "in place of Cu", "other_sites_tried_eV_above_it": {"between the sites": 2.35}, "neighbours_Å": "12 Cu at 2.53", "off_its_site_Å": 0.0, "Bader_charge": -0.57, "relaxation_volume_Å³": 1.1, "principal_elastic_dipoles_eV": [1.2, 1.2, 1.2]}}, "pairs": [{"distance_Å": 1.86, "binding_energy_eV": {"r²SCAN": 0.435, "PBEsol": 0.403, "RPBE": 0.48}, "of_which_the_corrections_eV": {"for_images": 0.008, "to_the_densest_mesh": 0.027}, "r²SCAN": {"shared_neighbours": 0, "change_in_relaxation_volume_Å³": 0.5, "host's_largest_move_Å": 0.16, "B": {"neighbours_Å": "4 Cu at 2.01, 1 Cu at 2.26", "Bader_charge": 0.09}, "P": {"neighbours_Å": "4 Cu at 2.26, 4 Cu at 2.57", "off_its_site_Å": 0.6, "Bader_charge": -0.73}}}, {"distance_Å": 3.4, "binding_energy_eV": {"r²SCAN": -0.108, "PBEsol": -0.106, "RPBE": -0.053}, "of_which_the_corrections_eV": {"for_images": 0.009, "to_the_densest_mesh": 0.031}, "r²SCAN": {"shared_neighbours": 3, "change_in_relaxation_volume_Å³": 0.7, "host's_largest_move_Å": 0.23, "B": {"neighbours_Å": "3 Cu at 1.92, 3 Cu at 1.98", "Bader_charge": -0.26}, "P": {"neighbours_Å": "3 Cu at 2.45, 6 Cu at 2.54, 3 Cu at 2.62", "off_its_site_Å": 0.13, "Bader_charge": -0.55}}}, {"distance_Å": 4.03, "binding_energy_eV": {"r²SCAN": 0.023, "PBEsol": 0.018, "RPBE": 0.041}, "of_which_the_corrections_eV": {"for_images": 0.005, "to_the_densest_mesh": 0.018}, "r²SCAN": {"shared_neighbours": 1, "change_in_relaxation_volume_Å³": 0.1, "host's_largest_move_Å": 0.21, "B": {"neighbours_Å": "3 Cu at 1.94, 3 Cu at 1.95", "Bader_charge": -0.25}, "P": {"neighbours_Å": "1 Cu at 2.43, 1 Cu at 2.46, 4 Cu at 2.50, 1 Cu at 2.53, 1 Cu at 2.54, 2 Cu at 2.58, 2 Cu at 2.61", "off_its_site_Å": 0.08, "Bader_charge": -0.57}}}], "greatest_binding_energy_of_these_eV": {"r²SCAN": 0.435, "PBEsol": 0.403, "RPBE": 0.48}, "the_methods'_agreement": {"the_closest_form": "attracts in r²SCAN, PBEsol and RPBE", "each_method's_lowest_form": "attracts in r²SCAN, PBEsol and RPBE", "methods_that_prefer_another_form_than_r²SCAN's_by_over_0.02_eV": "none"}, "pairing_constant": {"about": "The number of pairs over the product of the lone guests' numbers, all three counted per host atom, in a dilute solution at equilibrium. It's summed over the listed forms that bind, each by its number of orientations, and has no vibrational or magnetic entropy, so it's good only to an order of magnitude at best. It's less sure where a lone guest rattles on its site, as F does in Cu, whose 24 orientations could as well count as one. The guests may not move fast enough to reach it.", "log10_at_100_°C": {"r²SCAN": 6.7, "PBEsol": 6.2, "RPBE": 7.3}, "log10_at_400_°C": {"r²SCAN": 4.0, "PBEsol": 3.8, "RPBE": 4.4}}, "atoms_near_r²SCAN's_lowest_pair_Å": "B 0.00 0.00 0.00; P 0.00 0.00 -1.86; Cu -1.92 0.00 0.62; Cu 0.00 -1.92 0.62; Cu 1.92 0.00 0.62; Cu 0.00 1.92 0.62; Cu -1.87 0.00 -3.13; Cu 0.00 -1.87 -3.13; Cu 1.87 0.00 -3.13; Cu 0.00 1.87 -3.13; Cu 0.00 0.00 2.26; Cu -1.76 -1.76 -1.25; Cu -1.76 1.76 -1.25; Cu 1.76 -1.76 -1.25; Cu 1.76 1.76 -1.25; Cu 0.00 0.00 -4.91", "doubts": ["Some of these results are doubtful; see the notes after them."], "notes_on_the_results": {"doubts": ["For the lone B, a position in place of Cu lies only 0.07 eV higher, so it may be the real one."]}, "run_times": ["a reference's energy against its size, by r²SCAN in VASP (1 atoms): 138 s on 32 vCPUs (AMD EPYC).", "a reference's energy against its size, by PBEsol in VASP (1 atoms): 50 s on 32 vCPUs (AMD EPYC).", "a reference's energy against its size, by RPBE in VASP (1 atoms): 55 s on 32 vCPUs (AMD EPYC).", "a relaxation by r²SCAN at the quick settings, in VASP, 16 runs (108 to 109 atoms): 539 to 5,994 s each on 32 vCPUs (AMD EPYC, Intel Xeon).", "the strained host, for its stiffness, by r²SCAN in VASP, 6 runs (1 atoms): 391 to 592 s each on 32 vCPUs (AMD EPYC).", "tests of the perfect cell for a distortion and a moment, by r²SCAN in VASP (108 atoms): 4,659 s on 32 vCPUs (AMD EPYC).", "a single point by r²SCAN at the final settings, and on a denser mesh with its density held, in VASP, 9 runs (108 to 109 atoms): 1,331 to 16,500 s each on 32 vCPUs (AMD EPYC, Intel Xeon).", "a search with the learned potential PET-MAD, 8 runs: 32 to 179 s each on 8 vCPUs (AMD EPYC, Intel Xeon).", "a single point by PBEsol at the final settings, in VASP, 6 runs (108 to 109 atoms): 366 to 1,691 s each on 32 vCPUs (AMD EPYC, Intel Xeon).", "a single point by RPBE at the final settings, in VASP, 6 runs (108 to 109 atoms): 449 to 2,309 s each on 32 vCPUs (AMD EPYC)."]}